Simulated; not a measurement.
{"film": "CuAl", "face": "η₂-CuAl(001)", "precursor": "Cu(P(CH3)3)(acac)", "co_reactants": ["AlI3", "H2"], "abbreviations": {"Hacac": "acetylacetone (enol), C5H8O2", "acac": "acetylacetonate, C5H7O2"}, "about": "A calculated cycle of thermal atomic layer deposition (ALD), in growth on one face of the film itself, so it says nothing of nucleation on another material. Its values are calculated, and use a measurement only where they say so. The precursor and the process may never have been tried, and volatility wasn't calculated. * marks an adsorbed species, (g) a gas and (s) a solid. Formulas show which atoms are joined, and no multiple bonds.", "caveat": "In rev-vdW-DF2's tests of this slab with Cl, CO and an adatom, a finer k-mesh than the energies' moved an energy of adsorption by up to 0.02 eV (1.6%), a wider cell (where the site was the same) by 0.01 eV (1.1%), and more held layers by 0.05 eV (3.6%), where the percentages are of those energies' mean size. The film is taken to be this form of the crystal, though it may grow in another, or be amorphous.", "series": ["Thermal ALD on η₂-CuAl(001) with AlI3 and then H2, in which the metal's precursor changes", "Thermal ALD on η₂-CuAl(001) from Cu(P(CH3)3)(acac), in which the co-reactant changes", "Thermal ALD from Cu(P(CH3)3)(acac) and AlI3 and then H2, in which the film or its face changes"], "conditions": "Cu(P(CH3)3)(acac) at 10 Pa for 2 s, then AlI3 at 100 Pa for 10 s, then H2 at 100 Pa for 10 s, each followed by 5 s in vacuum. Single AlI3 units are in equilibrium with larger molecules, which are taken to land as such units with no barrier.", "method": {"slab": "The slab was cut from the crystal at rev-vdW-DF2's lattice (a = 12.064, b = 4.085, c = 6.914 Å), and is 11.3 Å thick, with its lowest 70% of atoms held and Al and Cu outermost. That cell is monoclinic, with β = 124.9°. In rev-vdW-DF2 it had the lowest surface energy of 43 endings of 6 low-index faces that aren't polar, each in its smallest cell, at chemical potentials midway between those of the film's equilibria with its two neighbouring solids.", "dft": "Plane-wave PAW DFT in our DFT code. Each adsorbed fragment and each step was calculated alone on a slab about 11 to 14 Å wide. Learned potentials proposed poses and paths, and rev-vdW-DF2 gave the structures and the adsorbates' harmonic vibrations. r²SCAN+rVV10, optB88-vdW and RPBE are single points on those. optB88-vdW is close kin to rev-vdW-DF2, so their agreement shows little. RPBE has no dispersion, and can leave a molecule unbound on those structures, which acts as a false barrier to its landing, so its kinetics means little for bulky precursors.", "network": "The steps were listed by rule: the loss of each ligand, the scissions of small fragments, chosen transfers of H and of ligands, and the ways to volatile products. A step outside that list may be faster. A metal complex or silane that any of our cycles doses is taken only in the pose in which it lands, even where a step makes it on the face. Some have a form that is lower by 0.2 to about 2 eV, so such a step can be far too slow. A larger ligand breaks down only by the one or two routes that a rough search with the learned potential PET-MAD found easiest, and takes H in one order. That choice matters: for one Ru precursor, adding other cycles' carbon fragments cut the growth 7 to 600 times, and the precursor's own deposition thousands of times. The co-reactant by itself runs on all this cycle's steps, which depend on the precursor's ligands, so its own deposit, and whether growth counts as self-limited, can differ greatly between cycles on one face.", "rates": "Harmonic transition-state theory, on the adsorbates' own modes less a saddle's lowest, with those under 50 cm⁻¹ raised to that, and ideal gases with their full entropy. There's no tunnelling, and equivalent paths count once. Diffusion and a molecule's landing in its adsorbed state are assumed to have no barrier. An atom joins or leaves a solid, with no barrier, as a bare adatom. On a flat face a lone one usually lies well above the solid, so the last ligand may leave more easily at a real step or island. A metal atom can also do so with one of the face's O, as at a kink, and in a further run with one halogen. Either can give etching, which may or may not be real. Where DFT's layers of a compound film's own elements, or of Al or Zn, gather into islands, atoms also pass straight between those and the solids, which can speed etching as well as growth, though a step's values are a lone adatom's. Other atoms first have to leave theirs.", "simulation": "Our own mean-field rate equations, with 15 sites a nm² and nothing fitted to measurements, ran from the clean face for up to 100 cycles. Residues can go on building up for thousands, so even a growth that isn't marked as still changing may later fall, or stop. By-products never return, one with a metal, Si or B but no C or H leaves no faster than its vapour pressure in that functional allows (where it isn't also a reactant, and the calculated solids and 100 Pa of O2 can make it up; RPBE's is often many powers of ten above the others', and can give false etching), and the face keeps its structure. In a cycle, residues stay on top and block the face, and a solid that their chemical potentials favour is only noted. The precursor was also run by itself, on the steps that all its cycles on this face share, and once more with its metal's carbides, nitrides, oxides and phosphides free to grow and one atomic layer of the film within reach. Any carbon of its own can also become graphite, with no barrier, in a third such run, and in no other. In those three its own O, and its N except on a nitride, are crowded as its other fragments are. No other solid has a surface of its own, so the model can miss the growth of an oxide that ends a real window. The cycles ended sooner only where they repeated exactly, or were very slow to integrate. Any others are marked as still changing if their deposit varied by over 5% plus 0.005 atoms a nm² in the last 30, unless they swing. A swing's mean can depend on the time steps. The metal and each calculated compound of the film's two elements can grow, with no barrier to nucleation or to mixing, though a bare metal atom reaches a compound only through its pure solid, and one atomic layer of the earlier film can react in each cycle, or in the whole of a reactant's run by itself. Many windows rest on that depth. Bare foreign adatoms that are under 1e-20 a site name no solid, unless the face also holds islands of them, or bare carbon chains.", "crowding": "A fragment's binding weakens as in DFT's layers of it, or of one with the same two or more atoms other than H, and steeply beyond the densest, which a small cell can make too sharp for a large ligand. Any other, and NH3, is raised by the layer's spreading pressure times its van der Waals footprint, and if it's volatile by at most its binding. Any attraction in DFT's layers is left out, unless single atoms gather into islands. A gas with a calculated vapour pressure counts as volatile above 1e-4 Pa, a sharp switch that can itself start or stop the growth. Only this cycle's own layers lend their curves, so another cycle on this face may crowd the same fragment differently. A molecule that may lie on top of the layer takes almost no room, so one that evaporates slowly can pile up past a layer. A metal complex's saddle is raised as its reactants are, and any other by the mean of its two sides. There are no hydrogen bonds between unlike species, so NH3 and H2O are hindered too much. In 5678 of our rev-vdW-DF2 calculations of a fragment or a saddle in a layer of another, made after this rule was chosen, the mean rise was 0.52 eV, and 0.80 eV by this rule, whose mean error was 0.50 eV (77% of the rises' mean size). 40% of those layers were of O, CO, Cl or F, and 75% on pure metals. A full layer can jam, since a step's products need their whole size in it, which can give a false lack of growth. Growth can be very sensitive to those sizes: making one residue 7% smaller cut one cycle's a hundredfold, and giving fragments that differ only in H their own sizes, in place of one, moved some onsets by over 200 K, in several functionals alike. The model also assumes that H crowds only H, that bare metal atoms crowd only each other, that a co-reactant's own O, N, halogen, Si, B, Al or Zn species crowd only each other (but for O beside a halide or oxide precursor), and that all the rest crowd each other. In DFT's layers those groups do crowd each other. The assumption stands in for a real layer's defects and for reactions on top of it, so the groups' amounts can add up to more than a real face holds. One further run has a single group. Where a layer was calculated in two cells, and its lone fragment binds more strongly in the wider one than in the narrower, that gain is left out, as is any smaller repulsion."}, "checks_against_measurements": ["This model missed our pass mark against published processes (70% of each outcome right, and temperatures within 50 K, better than guessing their median and 75% in order). So did an earlier version, whose cases guided its changes. It ran at its own doses, on flat faces, and is fitted to no case, but wasn't built blind to any. Growth counted, self-limited or not, at any temperature that the paper tried, unless one foreign solid stayed favoured. The figures are rev-vdW-DF2's. Its new cases are too few for a pass. Of 6 processes that grew the metal, it grew it in 3, but all of those are just old cases with one more dose. In 6 that grew an oxide or a nitride, it grew no metal, but nothing else either. For 7 precursors, its temperatures of decomposition were a mean 219 K from the published ones (42% of the absolute temperature; +162 K with its sign), or 120 K (23%; +40 K) if their carbon can become graphite, against 85 K for guessing their median. Many of the published ones are only upper bounds, and one is disputed. On the old cases, which are no test of the changes, it grew the metal in 19 of the 24 that did (RPBE in 4, and rev-vdW-DF2 in 2 if every adsorbate crowds every other), and wrongly in 3 of the 11 that didn't. It was off by 78 K (16%; +58 K) in 18 lowest reported temperatures of growth, against 47 K for guessing, and by 267 K (50%; +255 K) in 8 of decomposition, or 126 K (24%; +37 K) with graphite, against 86 K. Temperatures outside 50 to 650 °C count as those ends, and without graphite 9 of the 15 precursors didn't decompose below 650 °C. Most of the processes that grew the metal burn the ligands of Ru, Rh or Ir, and none confirms the model's growth from a chloride, or of a silicide or an aluminide.", "The model also missed our pass mark on published processes for Co, Cu, Ni, Pt, W and four nitrides, with no silicide or aluminide among them. They were listed beforehand, but the model was then changed after runs on closely related cycles, and a few weren't calculated. In rev-vdW-DF2 it grew the metal in 13 of 15 that did (7 if every adsorbate crowds every other, and 4 in RPBE), though two of those were only a Cu precursor's own decomposition. The count stayed at 13 until more of nitrogen's steps were added, which made it 14, but that came after these results had been seen, so the gain is no test. It grew the metal in just 2 of 12 more that had been set aside as poorer tests. It grew a conducting nitride in 2 of 10 that did, and only from 450 °C. Of 28 that gave an oxide, another nitride or nothing, it wrongly grew the conductor in 11 (4 with that crowding), and nothing in 14. With O₂ or O₃ as the only co-reactant, all 12 processes of Co, Cu, Ni and W really gave oxides, but it gave the metal in 7. It was off by a mean 122 K (23% of the absolute temperature; +89 K with its sign) in 11 lowest reported temperatures of growth, most of all on the nitrides, against 79 K for guessing their median. In 11 temperatures of decomposition, many only bounds and none on Cu or Ni, it was off by 264 K (51%; +264 K), or 135 K (26%; +84 K) with graphite, against 66 K. Those figures count as 650 °C the 2 that didn't grow below that, and the 7 that didn't decompose (1 with graphite).", "Against the tabulated enthalpies of 26 whole reactions of 12 precursors (halides, carbonyls and RuO₄), for each molecule of precursor, the mean absolute error was 1.57 eV (47% of the mean size) in rev-vdW-DF2, 1.59 (47%) in r²SCAN+rVV10, 1.94 (57%) in optB88-vdW and 1.76 (52%) in RPBE. Every one was too far uphill in every method, so the methods' spread doesn't show this error. VASP repeated three of them in all but RPBE, and was a further 0.05 to 0.36 eV uphill (2% to 13% of the error). In rev-vdW-DF2, 93 differences between them of over 0.3 eV (5.1 on average) were 15% off, and 95% had the right sign. So rev-vdW-DF2 missed our pass mark (0.5 eV and 15%). For 3 that burn two precursors' ligands, the mean absolute error was 5.53 eV (8.9% of the mean size) in rev-vdW-DF2, 4.46 (7.1%) in r²SCAN+rVV10, 5.67 (9.1%) in optB88-vdW and 4.88 (7.8%) in RPBE. So rev-vdW-DF2 missed our pass mark (the same).", "Against 15 barriers of small molecules on Ru, Rh, Ir and NiAl, derived from measurements (three are those of functionals that match molecular beams, one of them RPBE), the mean absolute error was 0.41 eV (46% of the mean size) in rev-vdW-DF2, 0.50 (55%) in r²SCAN+rVV10, 0.35 (39%) in optB88-vdW and 0.16 (18%) in RPBE. On average rev-vdW-DF2 put the 7 from the gas 0.56 eV (77%) too low, the 5 splittings on the surface 0.29 eV (31%) too low and the 3 recombinations 0.28 eV (22%) too high. In rev-vdW-DF2, 29 differences between them of over 0.2 eV (0.87 on average) were 58% off, and 86% had the right sign. So rev-vdW-DF2 missed our pass mark (0.2 eV and 25%, with differences under 50% off and 85% right in sign). RPBE met it. Trends between faces are barely tested. No measured case had a halogen, a precursor or a large ligand, or was on Mo or a silicide.", "Against 9 binding energies of H, O and small molecules on Ru, Rh and Ir, derived from measurements, the mean absolute error was 0.33 eV (29% of the mean size) in rev-vdW-DF2, 0.49 (43%) in r²SCAN+rVV10, 0.33 (29%) in optB88-vdW and 0.29 (25%) in RPBE. In rev-vdW-DF2, all of them were too strong. RPBE's error is mostly that of NH₃ and two alkanes, which it binds too weakly or not at all. In rev-vdW-DF2, 7 differences between them of over 0.2 eV (0.61 on average) were 25% off, and 100% had the right sign. So rev-vdW-DF2 missed our pass mark (0.2 eV and 25%, with differences under 50% off and 85% right in sign). Trends between faces are barely tested. No measured case had a halogen, a precursor or a large ligand, or was on Mo or a compound."], "this_network": {"fragments": 93, "steps": {"with a saddle": 124, "with no saddle on their lowest proposed path": 1, "with an estimated top": 2, "dropped, since a fragment of theirs falls apart by itself": 1}, "layers": 16}, "how_steps_are_given": "Each functional's list is the reaction energy and the barrier (electronic, in eV), and log10 of the rate constant per second at 200, 300 and 400 °C. All are for the bare face, and count from reactants that lie apart, so crowding changes them. A rate is the constant times each reactant's coverage, and a landing's is for one site at its dose's pressure. The bonds and the prefactor are rev-vdW-DF2's, and the prefactor goes with the electronic barrier at 300 °C. The lists of fastest steps rank only scissions, chosen transfers and desorption, and not additions or most other reverse steps, which may be faster.", "cycle": {"simulation": "rev-vdW-DF2's at 400 °C", "outcome": "no growth of CuAl", "route": "A closed route for one unit of film, which doesn't run at any useful rate. It's pieced together from the commonest steps in any of that simulation's cycles, with a preference for taking up a co-reactant and for ordinary by-products.", "net": {"reaction": "Cu(P(CH3)3)(acac)(g) + [AlI3]2(g) + 2 H2(g) → CuAl(s) + Al(acac)I2(g) + P(CH3)3(g) + 4 HI(g)", "electronic energy, and free energy at 200, 300 and 400 °C with each gas at 1 bar, in eV": {"rev-vdW-DF2": [1.75, 0.26, -0.01, -0.27], "r²SCAN+rVV10": [1.8, 0.32, 0.05, -0.21], "optB88-vdW": [2.02, 0.54, 0.27, 0.01], "RPBE": [1.69, 0.21, -0.06, -0.32]}, "agreement": "The functionals disagree on the sign at 300 °C, where they differ by up to 0.33 eV.", "by_other_methods": {"about": "Enthalpy at 298 K, partly from measurement. The gases and the solid's free atoms are in each method, in Gaussians, with rev-vdW-DF2's vibrations. The atoms condense by their elements' measured enthalpies of sublimation (CRC Handbook, 2000), and a compound forms from its elements in rev-vdW-DF2. It has no spin–orbit coupling, whose lowering of a heavy atom would put deposition further downhill. No rate or simulation uses it. Against the tabulated enthalpies of 12 reductions of gaseous halides and oxides by H₂, the mean absolute error was 0.46 eV (20% of the mean size) in ωB97M-V, 0.55 (23%) in ωB97M(2) and 0.35 (15%) in CCSD(T). So ωB97M-V missed our pass mark (0.5 eV and 15%). On the 26 reactions by which the slabs' methods were checked, the mean absolute error was 0.72 eV (21% of the mean size) in ωB97M-V, 0.85 (25%) in ωB97M(2) and 0.32 (9.4%) in CCSD(T). On the 3 that burn ligands, the mean absolute error was 1.68 eV (2.7% of the mean size) in ωB97M-V, 1.68 (2.7%) in ωB97M(2) and 0.32 (2.1%) in CCSD(T) (on the 1 that gave a value). No scored case had Rh or Ir.", "enthalpy_at_25_°C_eV": {"CCSD(T)": 2.14, "ωB97M-V": 1.79, "ωB97M(2)": 2.27}}}, "doses": [{"dose": "Cu(P(CH3)3)(acac)", "sum": "CuAl(s) + Cu(P(CH3)3)(acac)(g) → 2 Cu(s) + Al(acac)* + P(CH3)3(g)", "steps": [{"step": "Cu(P(CH3)3)(acac)(g) → Cu(P(CH3)3)(acac)*", "rev-vdW-DF2": [-3.27, 0.0, 3.7, 3.7, 3.6], "r²SCAN+rVV10": [-3.6, 0.0, 3.7, 3.7, 3.6], "optB88-vdW": [-3.49, 0.0, 3.7, 3.7, 3.6], "RPBE": [-1.33, 0.0, 3.7, 3.7, 3.6]}, {"step": "Cu(P(CH3)3)(acac)* → Cu(P(CH3)3)* + acac*", "rev-vdW-DF2": [-0.61, 0.29, 9.2, 9.8, 10.2], "r²SCAN+rVV10": [-0.53, 0.43, 7.8, 8.6, 9.2], "optB88-vdW": [-0.61, 0.24, 9.7, 10.2, 10.6], "RPBE": [-0.96, 0.07, 11.5, 11.7, 11.8], "bonds_at_the_saddle": "Cu–O 3.00 Å", "log10_prefactor": 12.3}, {"step": "Cu(P(CH3)3)* → Cu* + P(CH3)3*", "rev-vdW-DF2": [0.34, 0.83, 3.8, 5.4, 6.4], "r²SCAN+rVV10": [0.5, 0.99, 2.1, 4.0, 5.2], "optB88-vdW": [0.28, 0.77, 4.4, 5.8, 6.8], "RPBE": [0.43, 0.99, 2.1, 3.9, 5.2], "bonds_at_the_saddle": "Cu–P 3.75 Å", "log10_prefactor": 12.6}, {"step": "P(CH3)3* → P(CH3)3(g)", "rev-vdW-DF2": [1.37, 1.37, 2.6, 5.0, 6.5], "r²SCAN+rVV10": [1.52, 1.52, 1.0, 3.6, 5.4], "optB88-vdW": [1.42, 1.42, 2.0, 4.5, 6.1], "RPBE": [0.62, 0.62, 10.6, 11.5, 12.1], "log10_prefactor": 17.0}, {"step": "Cu* → Cu(s)", "reaction_energy_eV": {"rev-vdW-DF2": -0.56, "r²SCAN+rVV10": -0.84, "optB88-vdW": -0.5, "RPBE": -0.47}}, {"step": "CuAl(s) → Cu(s) + Al*", "reaction_energy_eV": {"rev-vdW-DF2": 0.6, "r²SCAN+rVV10": 0.85, "optB88-vdW": 0.48, "RPBE": 0.65}}, {"step": "Al* + acac* → Al(acac)*", "note": "Its top is the highest of several saddles.", "rev-vdW-DF2": [-0.51, 0.72, 4.9, 6.2, 7.2], "r²SCAN+rVV10": [-0.54, 0.8, 4.0, 5.5, 6.5], "optB88-vdW": [-0.51, 0.75, 4.5, 5.9, 6.9], "RPBE": [0.03, 0.57, 6.5, 7.5, 8.3], "bonds_at_the_saddle": "Al–O 1.79 Å", "log10_prefactor": 12.5}]}, {"dose": "AlI3", "sum": "2 Cu(s) + Al(acac)* + [AlI3]2(g) → 2 CuAl(s) + Al(acac)I2(g) + 4 I*", "steps": [{"step": "[AlI3]2(g) → 2 AlI3*", "rev-vdW-DF2": [-4.03, 0.0, 3.1, 1.4, 0.2], "r²SCAN+rVV10": [-4.09, 0.0, 4.0, 2.5, 1.1], "optB88-vdW": [-4.18, 0.0, 3.4, 1.7, 0.4], "RPBE": [-2.27, 0.0, -0.9, -1.9, -2.6]}, {"step": "AlI3* → AlI2* + I*", "times": "2", "rev-vdW-DF2": [-0.08, 0.15, 11.2, 11.5, 11.7], "r²SCAN+rVV10": [-0.01, 0.35, 9.0, 9.7, 10.1], "optB88-vdW": [-0.06, 0.13, 11.4, 11.6, 11.8], "RPBE": [0.0, 0.36, 9.0, 9.7, 10.1], "bonds_at_the_saddle": "Al–I 3.65 Å", "log10_prefactor": 12.8}, {"step": "AlI2* → AlI* + I*", "times": "2", "rev-vdW-DF2": [-0.13, 0.14, 11.1, 11.3, 11.5], "r²SCAN+rVV10": [0.04, 0.36, 8.7, 9.4, 9.9], "optB88-vdW": [-0.18, 0.05, 12.0, 12.1, 12.2], "RPBE": [-0.12, 0.17, 10.8, 11.1, 11.3], "bonds_at_the_saddle": "Al–I 3.35 Å", "log10_prefactor": 12.6}, {"step": "AlI* → Al* + I*", "times": "2", "rev-vdW-DF2": [-0.14, 0.15, 10.7, 11.0, 11.2], "r²SCAN+rVV10": [-0.07, 0.25, 9.6, 10.0, 10.4], "optB88-vdW": [-0.18, 0.15, 10.7, 11.0, 11.2], "RPBE": [-0.14, 0.18, 10.4, 10.7, 11.0], "bonds_at_the_saddle": "Al–I 3.21 Å", "log10_prefactor": 12.3}, {"step": "Al(acac)* + I* → Al(acac)I*", "rev-vdW-DF2": [-0.35, 0.05, 11.4, 11.5, 11.6], "r²SCAN+rVV10": [-0.6, 0.0, 12.2, 12.1, 12.1], "optB88-vdW": [-0.36, 0.07, 11.2, 11.4, 11.5], "RPBE": [-0.53, 0.13, 10.6, 10.8, 11.0], "bonds_at_the_saddle": "Al–I 3.22 Å", "log10_prefactor": 12.0}, {"step": "Al(acac)I* + I* → Al(acac)I2*", "rev-vdW-DF2": [0.65, 0.71, 4.6, 6.0, 6.9], "r²SCAN+rVV10": [0.58, 0.67, 5.0, 6.3, 7.1], "optB88-vdW": [0.66, 0.73, 4.5, 5.8, 6.8], "RPBE": [0.78, 0.86, 3.1, 4.7, 5.8], "bonds_at_the_saddle": "Al–I 2.69 Å", "log10_prefactor": 12.2}, {"step": "Al(acac)I2* → Al(acac)I2(g)", "rev-vdW-DF2": [2.37, 2.37, -4.9, -0.5, 2.5], "r²SCAN+rVV10": [2.51, 2.51, -6.4, -1.8, 1.4], "optB88-vdW": [2.6, 2.6, -7.3, -2.5, 0.8], "RPBE": [0.4, 0.4, 13.0, 13.1, 13.1], "log10_prefactor": 20.3}, {"step": "Cu(s) + Al* → CuAl(s)", "times": "2", "reaction_energy_eV": {"rev-vdW-DF2": -0.6, "r²SCAN+rVV10": -0.85, "optB88-vdW": -0.48, "RPBE": -0.65}}]}, {"dose": "H2", "sum": "2 H2(g) + 4 I* → 4 HI(g)", "steps": [{"step": "H2(g) → H2*", "times": "2", "rev-vdW-DF2": [-0.05, 0.0, 5.8, 5.7, 5.7], "r²SCAN+rVV10": [-0.05, 0.0, 5.8, 5.7, 5.7], "optB88-vdW": [-0.06, 0.0, 5.8, 5.7, 5.7], "RPBE": [0.01, 0.01, 5.8, 5.7, 5.7]}, {"step": "H2* → 2 H*", "times": "2", "rev-vdW-DF2": [-0.36, 0.49, 6.2, 6.9, 7.3], "r²SCAN+rVV10": [-0.34, 0.64, 4.6, 5.6, 6.2], "optB88-vdW": [-0.46, 0.47, 6.5, 7.1, 7.5], "RPBE": [-0.26, 0.63, 4.7, 5.7, 6.3], "bonds_at_the_saddle": "H–H 0.97 Å", "log10_prefactor": 11.2}, {"step": "H* + I* → HI*", "times": "4", "rev-vdW-DF2": [1.73, 1.8, -5.9, -2.6, -0.2], "r²SCAN+rVV10": [1.77, 1.84, -6.3, -2.8, -0.4], "optB88-vdW": [1.85, 1.91, -7.1, -3.5, -1.0], "RPBE": [1.68, 1.73, -5.2, -1.9, 0.3], "bonds_at_the_saddle": "I–H 1.65 Å", "log10_prefactor": 13.3}, {"step": "HI* → HI(g)", "times": "4", "rev-vdW-DF2": [0.38, 0.38, 10.9, 11.5, 11.8], "r²SCAN+rVV10": [0.38, 0.38, 10.9, 11.5, 11.9], "optB88-vdW": [0.42, 0.42, 10.5, 11.1, 11.6], "RPBE": [-0.02, 0.0, 13.0, 13.1, 13.1], "log10_prefactor": 14.8}]}]}, "competing_reactions": {"fastest_steps_of_each_reactant_and_ligand": {"Cu(P(CH3)3)(acac)*": [{"step": "Cu(P(CH3)3)(acac)* → Cu(P(CH3)3)* + acac*", "values": "as above"}, {"step": "Cu(P(CH3)3)(acac)* → Cu(CH3C(O)CHC(CH2)O)(P(CH3)3)* + H*", "rev-vdW-DF2": [-0.7, 0.63, 6.4, 7.3, 8.0], "r²SCAN+rVV10": [-0.66, 0.73, 5.3, 6.4, 7.2], "optB88-vdW": [-0.79, 0.57, 7.0, 7.8, 8.4], "RPBE": [-0.48, 0.76, 5.0, 6.2, 7.0], "bonds_at_the_saddle": "C–H 1.60 Å", "log10_prefactor": 12.8}, {"step": "Cu(P(CH3)3)(acac)* → Cu(acac)* + P(CH3)3*", "rev-vdW-DF2": [-0.35, 0.76, 4.5, 5.9, 6.9], "r²SCAN+rVV10": [-0.25, 0.8, 4.2, 5.6, 6.6], "optB88-vdW": [-0.4, 0.76, 4.6, 6.0, 6.9], "RPBE": [-0.18, 0.85, 3.6, 5.2, 6.2], "bonds_at_the_saddle": "Cu–P 3.60 Å", "log10_prefactor": 12.6}, {"step": "Cu(P(CH3)3)(acac)* → Cu(P(CH3)3)(acac)(g)", "rev-vdW-DF2": [3.27, 3.27, -15.6, -9.6, -5.5], "r²SCAN+rVV10": [3.6, 3.6, -19.1, -12.6, -8.0], "optB88-vdW": [3.49, 3.49, -17.9, -11.5, -7.1], "RPBE": [1.33, 1.33, 5.1, 7.4, 9.1], "log10_prefactor": 19.1}], "AlI3*": [{"step": "AlI3* → AlI2* + I*", "values": "as above"}, {"step": "AlI3* → AlI3(g)", "rev-vdW-DF2": [2.52, 2.52, -8.8, -4.3, -1.2], "r²SCAN+rVV10": [2.61, 2.61, -9.8, -5.2, -1.9], "optB88-vdW": [2.61, 2.61, -9.8, -5.1, -1.9], "RPBE": [1.45, 1.45, 2.6, 5.0, 6.8], "log10_prefactor": 17.8}], "H2*": [{"step": "H2* → H2(g)", "rev-vdW-DF2": [0.05, 0.05, 12.0, 12.0, 11.9], "r²SCAN+rVV10": [0.05, 0.05, 12.1, 12.0, 11.9], "optB88-vdW": [0.06, 0.06, 11.9, 11.9, 11.8], "RPBE": [-0.01, 0.0, 12.7, 12.5, 12.4], "log10_prefactor": 12.4}, {"step": "H2* → 2 H*", "values": "as above"}], "acac*": [{"step": "acac* → CH3CCHC(CH3)O* + O*", "rev-vdW-DF2": [-0.55, 0.29, 8.9, 9.3, 9.7], "r²SCAN+rVV10": [-0.32, 0.53, 6.4, 7.3, 7.9], "optB88-vdW": [-0.67, 0.15, 10.4, 10.6, 10.7], "RPBE": [-0.16, 0.64, 5.2, 6.2, 7.0], "bonds_at_the_saddle": "C–O 1.98 Å", "log10_prefactor": 11.9}, {"step": "acac* → CH3C(CH)O* + CH3CO*", "rev-vdW-DF2": [0.01, 0.48, 7.0, 7.8, 8.3], "r²SCAN+rVV10": [0.18, 0.67, 5.0, 6.1, 6.9], "optB88-vdW": [-0.09, 0.38, 8.1, 8.6, 9.1], "RPBE": [0.03, 0.72, 4.4, 5.7, 6.5], "bonds_at_the_saddle": "C–C 2.10 Å", "log10_prefactor": 12.0}, {"step": "acac* → CH3C(O)CHC(CH2)O* + H*", "rev-vdW-DF2": [-0.42, 0.75, 5.1, 6.1, 6.9], "r²SCAN+rVV10": [-0.36, 0.93, 3.2, 4.6, 5.6], "optB88-vdW": [-0.51, 0.71, 5.5, 6.5, 7.2], "RPBE": [-0.21, 1.14, 0.9, 2.7, 4.0], "bonds_at_the_saddle": "C–H 1.64 Å", "log10_prefactor": 12.8}], "P(CH3)3*": [{"step": "P(CH3)3* → P(CH3)3(g)", "values": "as above"}, {"step": "P(CH3)3* → P(CH3)2* + CH3*", "rev-vdW-DF2": [-0.59, 1.73, -4.1, -1.0, 1.2], "r²SCAN+rVV10": [-0.48, 1.98, -6.8, -3.2, -0.7], "optB88-vdW": [-0.68, 1.69, -3.8, -0.7, 1.4], "RPBE": [-0.58, 1.86, -5.6, -2.2, 0.2], "bonds_at_the_saddle": "C–P 2.41 Å", "log10_prefactor": 14.2}]}, "the_precursor_alone": {"about": "One dose and purge of the precursor on the clean face at 400 °C, in rev-vdW-DF2's simulation.", "gases_given_off_less_taken_up_per_nm2": {"Cu(P(CH3)3)(acac)(g)": -7.1, "P(CH3)3(g)": 7.1, "H2(g)": 3.1, "CH2CHCHCCH2(g)": 2.5, "CH3CHO(g)": 1.6, "CH3C(O)CHCCH2(g)": 0.53, "CH3CCH(g)": 0.48}, "left_on_each_nm2": {"O*": 8.2, "Cu*": 1.9, "Al(acac)*": 1.9, "CHCC*": 1.2}, "one_of_its_routes": "13/5 CuAl(s) + Cu(P(CH3)3)(acac)(g) → 2/5 Cu9Al4(s) + Al(acac)* + P(CH3)3(g)", "steps": [{"step": "Cu(P(CH3)3)(acac)(g) → Cu(P(CH3)3)(acac)*", "values": "as above"}, {"step": "Cu(P(CH3)3)(acac)* → Cu(P(CH3)3)* + acac*", "values": "as above"}, {"step": "Cu(P(CH3)3)* → Cu* + P(CH3)3*", "values": "as above"}, {"step": "P(CH3)3* → P(CH3)3(g)", "values": "as above"}, {"step": "Cu* → Cu(s)", "values": "as above"}, {"step": "9/5 CuAl(s) → 1/5 Cu9Al4(s) + Al*", "times": "13/9", "reaction_energy_eV": {"rev-vdW-DF2": 0.4, "r²SCAN+rVV10": 0.63, "optB88-vdW": 0.31, "RPBE": 0.45}}, {"step": "Al* + acac* → Al(acac)*", "values": "as above"}, {"step": "9/4 Cu(s) + Al* → 1/4 Cu9Al4(s)", "times": "4/9", "reaction_energy_eV": {"rev-vdW-DF2": -0.84, "r²SCAN+rVV10": -1.13, "optB88-vdW": -0.69, "RPBE": -0.91}}]}, "by_thermodynamics": {"about": "Each reactant's most favourable overall reaction by itself or with the film, whatever its rate, among the calculated solids and this network's gases, by rev-vdW-DF2's free energy at 300 °C.", "Cu(P(CH3)3)(acac)": {"reaction": "73/5 CuAl(s) + Cu(P(CH3)3)(acac)(g) → 26/15 Cu9Al4(s) + 2/3 Al2O3(s) + 4/3 Al4C3(s) + AlP(s) + 4 CH4(g)", "electronic energy, and free energy at 200, 300 and 400 °C with each gas at 1 bar, in eV": {"rev-vdW-DF2": [-10.43, -11.94, -12.18, -12.42], "r²SCAN+rVV10": [-11.51, -13.02, -13.25, -13.5], "optB88-vdW": [-11.42, -12.92, -13.16, -13.41], "RPBE": [-7.88, -9.38, -9.62, -9.86]}, "agreement": "The functionals agree on the sign at 300 °C, where they differ by up to 3.63 eV, or 30% of its mean size."}, "AlI3": "none", "H2": "none"}, "decomposition_in_the_gas": {"method": "Single points in Gaussian bases in our DFT code, on PBE0-D3(BJ) structures, for the single steps that a search with the learned potential OrbMol-v2 found likeliest. Saddles have transition-state theory's rates, and bonds that break without one a ceiling, from rejoining at every collision. The rates are for 10 Pa of the vapour in 100 Pa of N2, and are forward ones alone, so less is lost where the products rejoin. Surfaces, chains and routes of several steps aren't counted, and can be far faster. Against 5 measured rates of silanes' and aluminium alkyls' eliminations at high pressure, the rates were off by a mean factor of 18.1 in ωB97M-V, 19.8 in PBE0-D3(BJ) and 86.0 in r²SCAN-D4. As free-energy barriers, in ωB97M-V, 8 differences between them of over 0.2 eV (0.68 on average) were 29% off, and 100% had the right sign. So ωB97M-V missed our pass mark (tenfold, with differences under 50% off and 85% right in sign). No transition metal's rate was checked, nor the slowing at low pressure. These rates aren't in the simulation.", "Cu(P(CH3)3)(acac)": {"fastest_at_400_°C": "Cu(P(CH3)3)(acac) → Cu(acac) + P(CH3)3", "log10 of a ceiling on the calculated channels' forward rate per second at 200, 300 and 400 °C": {"ωB97M-V": [-0.7, 2.6, 4.8], "PBE0-D3(BJ)": [-2.0, 1.4, 3.9], "r²SCAN-D4": [-4.5, -0.6, 2.1], "ωB97M(2)": [-3.0, 0.6, 3.1], "CCSD(T)": [-1.6, 1.8, 4.1]}}, "AlI3": {"fastest_at_400_°C": "AlI3 → AlI2 + I", "log10 of a ceiling on the calculated channels' forward rate per second at 200, 300 and 400 °C": {"ωB97M-V": [-21.0, -15.3, -11.3], "PBE0-D3(BJ)": [-20.9, -15.2, -11.2], "r²SCAN-D4": [-20.4, -14.8, -10.9], "ωB97M(2)": [-22.0, -16.1, -12.0], "CCSD(T)": [-21.9, -16.1, -12.0]}, "notes_on_the_results": {"doubts": ["The splitting of Al2I6 isn't counted as decomposition. In ωB97M-V, 14.1% of the formula units in 10 Pa are single AlI3 at 100 °C, and 100% at 400 °C. The total lacks their reactions with each other, and the oligomers' own channels."]}}, "H2": {"fastest_at_400_°C": "H2 → 2 H", "log10 of a ceiling on the calculated channels' forward rate per second at 200, 300 and 400 °C": {"ωB97M-V": [-39.8, -31.6, -25.8], "PBE0-D3(BJ)": [-38.0, -30.1, -24.5], "r²SCAN-D4": [-39.4, -31.3, -25.6], "ωB97M(2)": [-39.8, -31.6, -25.8], "CCSD(T)": [-40.2, -31.9, -26.1]}}}}, "simulated_growth": {"about": "Simulated every 25 °C. Growth is the metal's atoms a nm² in the last cycle, and counts from 0.15. It's unlimited, as in chemical vapour deposition, if it's over 30 or if a dose of the precursor by itself still deposits over a quarter as much after 200 to 1,900 s of it, on the shared steps, which lack any traps or routes that this cycle's add. That deposit may then still be changing, by tenfold or more. What one reactant deposits otherwise is named at about that share, and etching is a net loss of the metal. Such rates assume an endless supply of gas. Self-limited growth needn't be saturated, since the cycle may clear the residues that stop a reactant by itself. A window is where growth is self-limited, the metal's share of the deposit is within 9 at.% of the film's, the precursor doesn't go on depositing with its residues, and no foreign solid is named. One is named only if it's favoured at the end of every dose (in unlimited growth, of the precursor's), among the elements and the incomplete set of compounds, nearly all binary, that were calculated. The face also has to hold over one atom a nm² of each of its foreign elements, even if only in whole ligands, so a solid may be favoured within a window too. Of several, the one that gains most for each of its atoms is named, though another may be more stable. All four functionals put every checked deposition from a halide, a carbonyl or RuO4 too far uphill, by about half of its enthalpy's mean size, so a lack of growth, or etching, may be false even where they agree.", "doubt": "Any metal from the precursor by itself grows at this compound face's rates, though it would soon cover the face, so such growth may be false. The precursor's carbon has no sink in the model's main runs, so any that stays shuts the face, and limits the growth by assumption. A lack of deposition by the precursor alone, or a window's upper end, is therefore no sign that it's stable. In the other limit, if its carbon can also become graphite with no barrier, which may be too easy, the precursor alone still stops up to 650 °C in rev-vdW-DF2. Other residues, or fragments that don't reach bare C, can still shut the face, so that is no sign of stability either. Up to 400 °C the film is etched as CuI in only some functionals (325 to 400 °C in RPBE), so that may be their error. At 325 °C that gas's vapour pressure is about 1e-6 Pa in rev-vdW-DF2, 1e-10 Pa in r²SCAN+rVV10, 1e-7 Pa in optB88-vdW and 1e1 Pa in RPBE. Near or below the simulated amounts of O*, DFT's layers rebuild the face or react, so their saturation is unsure, and a real face may go on reacting.", "rev-vdW-DF2": {"outcomes": {"50 to 350 °C": "no growth of CuAl, with solid Al2O3 favoured", "375 to 450 °C": "no growth of CuAl", "475 to 525 °C": "etching", "550 to 650 °C": "etching; a dose converts or removes nearly all of the main solid within reach, so the amounts may depend on that assumed depth"}, "°C": [100, 150, 200, 250, 300, 350, 400], "Cu in a cycle": [0, 0, 0, 0, -0.018, 0, 0], "Al in a cycle": [0, 0, -0.0058, 0, -0.019, -0.044, 0], "Cu from the precursor alone, with no sink for its carbon": [0, 0, 0, 0, 0, 0, 0.0051], "Cu from the precursor alone, if its residues can form solids, and its carbon graphite, with no barrier": [0, 0, 0, 0, 0, 0, 0.0064], "still_changing_in_the_last_cycle": "300 and 350 °C", "where_the_film_loses_almost_only_Al,_which_can't_last": "325 °C", "C left in broken ligands by its first dose": [11, 11, 10, 9.6, 4.0, 3.9, 3.6], "at_400_°C_where_the_cycles_give_no_growth": {"left_on_each_nm2": {"O*": 11, "Cu*": 8.2, "I*": 4.8, "CuI*": 0.13}, "most_limiting_step": "None was found within a few cycles, but making OH* + H* → H2O* ten times faster both ways helps later. Over the last 20 of 200 more cycles the mean growth is 0.0042 with that haste, and -0.0022 without. No other step was followed so long."}}, "r²SCAN+rVV10": {"outcomes": {"50 to 650 °C": "no growth of CuAl, with solid Al2O3 favoured"}, "°C": [100, 150, 200, 250, 300, 350, 400], "Cu in a cycle": [0, 0, 0, 0, 0, 0, 0], "Al in a cycle": [0, 0, 0, -0.0056, 0, 0, 0], "Cu from the precursor alone, with no sink for its carbon": [0, 0, 0, 0, 0.0054, 0, 0], "Cu from the precursor alone, if its residues can form solids, and its carbon graphite, with no barrier": [0, 0, 0, 0, 0.0055, 0, 0], "still_changing_in_the_last_cycle": "50 °C", "earlier_cycles_that_did_grow_where_the_last_doesn't,_if_ten_or_more": {"50 °C": 39, "75 °C": 13}, "C left in broken ligands by its first dose": [3.7, 14, 13, 12, 11, 5.0, 3.4], "at_400_°C_where_the_cycles_give_no_growth": {"left_on_each_nm2": {"O*": 11, "I*": 3.7, "Cu*": 1.5}, "most_limiting_step": "None was confirmed. Making H* + I* → HI* ten times faster both ways raises the growth a few cycles later from 0.00032 to 0.028, the most of 31 tried that pile up no residue, but that gain fades. Over the last 20 of 200 more cycles the mean growth is 0.00033 with that haste, and 0.0003 without. No other step was followed so long."}}, "optB88-vdW": {"outcomes": {"50 to 300 °C": "no growth of CuAl, with solid Al2O3 favoured", "325 to 450 °C": "no growth of CuAl", "475 to 525 °C": "etching", "550 to 650 °C": "etching; a dose converts or removes nearly all of the main solid within reach, so the amounts may depend on that assumed depth"}, "°C": [100, 150, 200, 250, 300, 350, 400], "Cu in a cycle": [0, 0, 0, 0, 0, 0, -0.0066], "Al in a cycle": [0, 0, -0.0059, 0, -0.048, 0, -0.0066], "Cu from the precursor alone, with no sink for its carbon": [0, 0, 0, 0, 0, 0, 0], "Cu from the precursor alone, if its residues can form solids, and its carbon graphite, with no barrier": [0, 0, 0, 0, 0, 0, 0], "still_changing_in_the_last_cycle": "225 °C", "where_the_film_loses_almost_only_Al,_which_can't_last": "275 to 300 °C", "C left in broken ligands by its first dose": [11, 9.8, 9.7, 8.4, 4.6, 3.7, 3.6], "at_400_°C_where_the_cycles_give_no_growth": {"left_on_each_nm2": {"O*": 11, "Cu*": 8.2, "I*": 5.2, "CuI*": 0.11}}}, "RPBE": {"outcomes": {"50 °C": "no growth of CuAl, with solid Al2O3 favoured", "75 to 250 °C": "no growth of CuAl, with solid C favoured", "275 to 300 °C": "no growth of CuAl, with solid Al2O3 favoured", "325 to 375 °C": "etching, with solid Al2O3 favoured", "400 to 650 °C": "etching; a dose converts or removes nearly all of the main solid within reach, so the amounts may depend on that assumed depth"}, "°C": [100, 150, 200, 250, 300, 350, 400], "Cu in a cycle": [0, 0, -0.012, 0, -0.035, -0.62, -7.5], "Al in a cycle": [0, 0, -0.012, -0.011, -0.039, -0.62, -7.5], "Cu from the precursor alone, with no sink for its carbon": [0, 0, 0, 0, 0, 0, 0], "Cu from the precursor alone, if its residues can form solids, and its carbon graphite, with no barrier": [0, 0, 0, 0, 0, 0, 0], "still_changing_in_the_last_cycle": "50 and 225 to 250 °C", "earlier_cycles_that_did_grow_where_the_last_doesn't,_if_ten_or_more": {"50 °C": 18}, "C left in broken ligands by its first dose": [5.4, 9.0, 8.8, 8.0, 7.1, 1.2, 1.9], "at_300_°C_where_the_cycles_give_no_growth": {"left_on_each_nm2": {"O*": 8.2, "Cu*": 8.2, "I*": 2.3, "CuI*": 0.24}}}, "rev-vdW-DF2, if every adsorbate crowds every other": {"50 to 650 °C": "no growth of CuAl, with solid Al2O3 favoured"}, "rev-vdW-DF2, if a metal atom can join or leave the film with one halogen, as at a kink": {"50 to 350 °C": "no growth of CuAl, with solid Al2O3 favoured", "375 to 450 °C": "no growth of CuAl", "475 to 525 °C": "etching", "550 to 650 °C": "etching; a dose converts or removes nearly all of the main solid within reach, so the amounts may depend on that assumed depth"}}, "one_simulated_cycle": {"about": "Cycle 37 of rev-vdW-DF2's simulation at 400 °C, on each nm². Only the largest amounts are given.", "doses": [{"dose": "Cu(P(CH3)3)(acac)", "gases_given_off_less_taken_up": {}, "left_after_its_purge": {"O*": 11, "Cu*": 8.2, "I*": 4.8, "CuI*": 0.13}, "change_in_solids": {}}, {"dose": "AlI3", "gases_given_off_less_taken_up": {"AlI(g)": 0.88, "AlI3(g)": -0.88, "I2(g)": 0.61, "I(g)": 0.082}, "left_after_its_purge": {"O*": 11, "Cu*": 8.2, "I*": 5.2, "CuI*": 0.12}, "change_in_solids": {}}, {"dose": "H2", "gases_given_off_less_taken_up": {"HI(g)": 0.43, "H2(g)": -0.22, "I(g)": 0.005}, "left_after_its_purge": {"O*": 11, "Cu*": 8.2, "I*": 4.8, "CuI*": 0.13}, "change_in_solids": {}}]}, "simulated_window_up_to_400_°C": {"rev-vdW-DF2": "none", "r²SCAN+rVV10": "none", "optB88-vdW": "none", "RPBE": "none", "agreement": "No functional has one.", "rev-vdW-DF2, if every adsorbate crowds every other": "none", "rev-vdW-DF2, if a metal atom can join or leave the film with one halogen, as at a kink": "none"}}